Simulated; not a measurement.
{"formula": "Sc8PtAu2", "space_group": "C2/m", "property": "relaxed structure and formation energy", "method": {"name": "r²SCAN", "program": "our DFT code", "known_error": "On alloys and other crystals with few anions or none in our tests, it missed measured formation enthalpies by 0.05 eV per atom and volumes by 1.5% on average. Its competing phases and elements may have used any of our builds. Put on one zero, their energies agreed within 0.13 meV per atom in nine of ten, but about one magnetic run in fifty ended in another state."}, "notes": ["A learned potential took the relaxation's first steps, and DFT finished it. No distortion of lower symmetry was looked for, except any that an order of spins or orbitals brings, so the crystal may be unstable against one.", "The values with spin–orbit coupling rest on a further run, with no atom moved and the spins started along c. All the others leave it out. In our tests on six compounds, our DFT code and VASP differed by 0.01 eV per atom on average in the coupling's effect on the formation energy.", "The hull is built from a list of measured and predicted phases of these elements, in the same method. Most of those were relaxed by a learned potential and then loosely by DFT, which in a few left the potential's cell as it was.", "In our tests the cohesive energies of 22 transition metals missed by 0.4 eV per atom on average, and a compound carries its elements' errors in proportion.", "The states at the Fermi level are averaged over about 0.1 eV.", "A label such as Sc1 counts that element's sites, in the structure's order.", "The formation energy is relative to hcp Sc (ferromagnetic in r²SCAN, unlike the real metal; the moments lower that metal by about 40 meV per Sc atom), fcc Pt and fcc Au.", "Our list of phases has no other structure of this formula, so none was compared.", "r²SCAN can give a metal moments that are too large, or that the real one lacks, and can choose the wrong order."], "caution": "Some of these results are doubtful; see the notes after them.", "structure": {"cell": {"a": 16.156, "b": 4.784, "c": 6.425, "beta": 108.48}, "sites": [["Sc", "4i", 0.0924, 0, 0.4452], ["Sc", "4i", 0.1639, 0, 0.962], ["Sc", "4i", 0.302, 0, 0.6991], ["Sc", "4i", 0.4746, 0, 0.2211], ["Pt", "2a", 0, 0, 0], ["Au", "4i", 0.3172, 0, 0.2932]], "relaxed_in": "r²SCAN", "before_relaxation": {"source": "a guess, made by putting other elements into a known structure and scaling its cell", "space_group": "C2/m", "cell": {"a": 16.191, "b": 4.828, "c": 6.393, "beta": 108.49}, "sites": [["Sc", "4i", 0.0931, 0, 0.4439], ["Sc", "4i", 0.1662, 0, 0.9717], ["Sc", "4i", 0.3024, 0, 0.6893], ["Sc", "4i", 0.4705, 0, 0.2115], ["Pt", "2a", 0, 0, 0], ["Au", "4i", 0.3175, 0, 0.2898]]}}, "values": {"formation_energy_eV_per_atom": -0.65, "energy_above_hull_meV_per_atom": 26, "cohesive_energy_eV_per_atom": 4.72, "band_gap_eV": 0.0, "states_at_fermi_level_per_eV_per_atom": 0.35, "unenhanced_sommerfeld_coefficient_mJ_per_K2_per_mol_of_atoms": 0.83, "density_g_per_cm3": 6.69, "volume_Å3_per_atom": 21.41, "magnetic_order": "antiferromagnetic", "kind_of_order_is_decided_in_this_method": false, "net_moment_μB_per_formula_unit": 0.0, "formation_energy_with_spin_orbit_eV_per_atom": -0.672, "band_gap_with_spin_orbit_eV": 0.0, "states_at_fermi_level_with_spin_orbit_per_eV_per_atom": 0.36, "dimensions_of_bonding": 3, "is_polar": false, "nearest_neighbours_Å": {"Sc–Au": 2.7, "Sc–Pt": 2.74}, "neighbours": {"Sc1": "1 Pt at 2.78 Å, 2 Au at 3.02 Å and 10 Sc at 3.11 to 3.64 Å", "Sc2": "3 Au (1 at 2.71 and 2 at 2.97 Å), 1 Pt at 2.74 Å and 9 Sc at 3.15 to 3.64 Å", "Sc3": "3 Au (1 at 2.70 and 2 at 3.08 Å) and 10 Sc at 3.16 to 3.62 Å", "Sc4": "1 Au at 2.73 Å, 2 Pt at 2.88 Å and 10 Sc at 3.11 to 3.62 Å", "Pt": "8 Sc (2 at 2.74, 2 at 2.78 and 4 at 2.88 Å) [cube]", "Au": "9 Sc at 2.70 to 3.08 Å"}, "lowest_mixture_of_other_formulas": [{"formula": "Sc2Au", "space_group": "Pnma", "share_of_atoms": 0.545, "formation_energy_eV_per_atom": -0.715, "structure_is_from": "the Materials Project"}, {"formula": "Sc2Pt", "space_group": "Pnma", "share_of_atoms": 0.273, "formation_energy_eV_per_atom": -1.047, "structure_is_from": "the Materials Project"}, {"formula": "Sc", "share_of_atoms": 0.182}], "energy_above_that_mixture_meV_per_atom": 26}, "notes_on_the_results": {"notes": ["The magnetic order is undecided, since the lowest states are too close to rank with confidence."]}, "run_times": {"relaxation_and_ground_state": ["The learned potential PET-MAD, first guess at the structure, which DFT may not use (11 atoms): 19 s on 4 vCPUs (AMD EPYC).", "Our DFT code, r²SCAN single point, 2 runs (11 atoms): 13 s (144 k-points, light settings) and 25 s (48 k-points, spin-polarised) on 4 vCPUs (AMD EPYC).", "Our DFT code, r²SCAN single point, 16 runs (spin-polarised): from 10 s (11 atoms, 144 k-points, light settings) to 65 s (22 atoms, 96 k-points, light settings) on 16 vCPUs (AMD EPYC), summing to 9.7 min.", "Our DFT code, r²SCAN relaxation (11 atoms, 200 k-points, spin-polarised, 5 steps): 38 s on 16 vCPUs (AMD EPYC).", "Our DFT code, r²SCAN single point with band energies (22 atoms, 216 k-points, bands at 154 k-points, spin-polarised): 1.7 min on 16 vCPUs (AMD EPYC).", "Our DFT code, r²SCAN single point with density of states (22 atoms, 50 k-points, 400-point k-mesh for the density of states, spin-polarised): 50 s on 16 vCPUs (AMD EPYC).", "Our DFT code, r²SCAN+SOC single point with density of states (22 atoms, 50 k-points, 400-point k-mesh for the density of states): 3.7 min on 16 vCPUs (AMD EPYC).", "Together these used 4.5 vCPU-hours."]}}